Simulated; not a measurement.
{"formula": "La4InC", "space_group": "Cmcm", "property": "relaxed structure and formation energy", "method": {"name": "r²SCAN", "program": "dft", "known_error": "On alloys and other crystals with few anions or none in our tests, it missed measured formation enthalpies by 0.05 eV per atom and volumes by 1.5% on average. Its competing phases and elements may have used any of our builds. Put on one zero, their energies agreed within 0.13 meV per atom in nine of ten, but about one magnetic run in fifty ended in another state."}, "notes": ["A learned potential took the relaxation's first steps, and DFT finished it. No distortion of lower symmetry was looked for, except any that an order of spins or orbitals brings, so the crystal may be unstable against one.", "The hull is built from a list of measured and predicted phases of these elements, in the same method. Most of those were relaxed by a learned potential and then loosely by DFT, which in a few left the potential's cell as it was.", "The states at the Fermi level are averaged over about 0.1 eV.", "A label such as La1 counts that element's sites, in the structure's order.", "Our list of phases has no other structure of this formula, so none was compared."], "caution": "Some of these results are doubtful; see the notes after them.", "values": {"formation_energy_eV_per_atom": -0.328, "energy_above_hull_meV_per_atom": 82, "cohesive_energy_eV_per_atom": 4.62, "band_gap_eV": 0.0, "states_at_fermi_level_per_eV_per_atom": 0.78, "unenhanced_sommerfeld_coefficient_mJ_per_K2_per_mol_of_atoms": 1.83, "density_g_per_cm3": 6.14, "volume_Å3_per_atom": 30.74, "magnetic_order": "none", "dimensions_of_bonding": 3, "is_polar": false, "nearest_neighbours_Å": {"La–C": 2.46, "La–In": 3.55}, "neighbours": {"La1": "2 C at 2.67 Å (180° apart), 8 La (2 at 3.55, 2 at 3.62 and 4 at 3.68 Å) and 4 In at 3.73 Å", "La2": "2 C at 2.64 Å (174° apart), 3 In (2 at 3.62 and 1 at 3.75 Å) and 8 La (4 at 3.67 and 4 at 3.68 Å)", "La3": "1 C at 2.46 Å, 7 La at 3.48 to 3.76 Å and 2 In at 3.55 Å", "In": "11 La at 3.55 to 3.75 Å", "C": "6 La (2 at 2.46, 2 at 2.64 and 2 at 2.67 Å) [CLa₆ octahedron, angles 85 to 100°]"}, "lowest_mixture_of_other_formulas": [{"formula": "La9In3C2", "space_group": "P-3m1", "share_of_atoms": 0.778, "formation_energy_eV_per_atom": -0.479, "structure_is_from": "Alexandria"}, {"formula": "La2C", "space_group": "R-3m", "share_of_atoms": 0.167, "formation_energy_eV_per_atom": -0.223, "structure_is_by_analogy": true}, {"formula": "La", "share_of_atoms": 0.056}], "energy_above_that_mixture_meV_per_atom": 82}, "structure": {"cell": {"a": 5.274, "b": 19.313, "c": 7.245}, "sites": [["La", "4a", 0, 0, 0], ["La", "4c", 0, 0.4054, 0.25], ["La", "8f", 0, 0.1839, 0.0096], ["In", "4c", 0, 0.5997, 0.25], ["C", "4c", 0, 0.8985, 0.25]], "relaxed_in": "r²SCAN", "before_relaxation": {"source": "a calculated one from the Alexandria database", "space_group": "Cmcm", "cell": {"a": 5.28, "b": 19.125, "c": 7.238}, "sites": [["La", "4a", 0, 0, 0], ["La", "4c", 0, 0.4046, 0.25], ["La", "8f", 0, 0.1846, 0.0106], ["In", "4c", 0, 0.6003, 0.25], ["C", "4c", 0, 0.8971, 0.25]]}}, "notes_on_the_results": {"notes": ["In a separate calculation of its elastic constants at 0 K, a strain lowered the structure's energy, so it came out mechanically unstable. These values are for it undistorted.", "The formation energy is relative to double hcp La, tetragonal In and graphite.", "No lower state came from starting with parallel or opposed spins. The first, coarse run had moments, which died in the relaxation."]}, "run_times": {"relaxation_and_ground_state": ["The learned potential PET-MAD, first guess at the structure, which DFT may not use (12 atoms): 19 s on 4 vCPUs (AMD EPYC).", "r²SCAN single point, 2 runs (12 atoms): 27 s (120 k-points, light settings) and 58 s (36 k-points, spin-polarised) on 4 vCPUs (Intel Xeon).", "r²SCAN single point, 16 runs (12 atoms): from 7 s to 84 s (both of those: 120 k-points, spin-polarised, light settings) on 16 vCPUs, summing to 7.4 min.", "r²SCAN relaxation, 2 runs (12 atoms, 144 k-points, spin-polarised, 11 steps): 56 s to 2.9 min each on 16 vCPUs.", "r²SCAN single point with band energies (12 atoms, 144 k-points, bands at 134 k-points): 13 s on 16 vCPUs (AMD EPYC).", "Together these used 3.2 vCPU-hours."]}}